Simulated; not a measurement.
{"formula": "CsPuHBr6", "space_group": "P1", "property": "effective masses", "method": {"name": "r²SCAN+rVV10 without spin–orbit coupling or phonons, as the bare bands' conductivity masses, averaged over each edge's carriers at 300 K", "program": "The DFT code and BoltzTraP2 26.3.1"}, "notes": ["A carrier's mass is the harmonic mean over directions.", "The distance to the next band is the least at one k-point, among the states within 0.1 eV of the edge.", "The moments are held in their order, which a real crystal may have lost at 300 K. Another order, even of nearly the same energy, can halve or double a heavy mass.", "Values are capped at 50 mₑ. A heavier mass is only rough, and the interpolation's noise can make it far too light.", "In reality an actinide's 5f bands are much changed by spin–orbit coupling and by correlation, which are left out, so the figures for any edge that is made of them are only a rough guide.", "The remaining notes are on the crystal's structure and ground state.", "A partly filled 5f shell has several states in r²SCAN, and a calculation can end in one that is up to 0.1 eV per atom above the lowest, with another gap and another ranking of the magnetic orders.", "r²SCAN puts the filled 5f levels of plutonium too high and the empty ones too low, so the real gap may be much wider than r²SCAN's, as it was by 1.5 to 2 eV in our tests of three dioxides.", "r²SCAN+rVV10 can choose the wrong magnetic order, or give one to a crystal that really has none."], "caution": "Some of these results are doubtful; see the notes after them.", "values": {"electron_mass_mₑ": 27, "electron_masses_by_direction_mₑ": {"along c": 9.2, "along a": "over 50", "normal to the ac plane": "over 50"}, "electron_density_of_states_mass_mₑ": 13, "effective_density_of_conduction_states_at_300_K_per_cm3": 1.2e+21, "distance_to_the_next_conduction_band_of_its_spin_eV": 0.22, "hole_mass_mₑ": 5.5, "hole_masses_by_direction_mₑ": {"at 11° from c": 2.4, "at 10° from a": 8.1, "normal to the ac plane": "over 50"}, "hole_density_of_states_mass_mₑ": 4.7, "effective_density_of_valence_states_at_300_K_per_cm3": 2.6e+20, "distance_to_the_next_valence_band_of_its_spin_eV": 0.03}, "structure": {"cell": {"a": 6.511, "b": 7.374, "c": 7.692, "alpha": 75.56, "beta": 89.19, "gamma": 65.37}, "sites": [["Cs", "1a", 0, 0, 0], ["Pu", "1a", 0.2153, 0.2621, 0.4213], ["H", "1a", 0.6515, 0.5146, 0.493], ["Br", "1a", 0.0131, 0.0005, 0.5086], ["Br", "1a", 0.411, 0.5395, 0.3272], ["Br", "1a", 0.4511, 0.1014, 0.7537], ["Br", "1a", 0.5148, 0.0079, 0.2478], ["Br", "1a", 0.8405, 0.5089, 0.6153], ["Br", "1a", 0.9475, 0.4911, 0.1036]], "relaxed_in": "r²SCAN+rVV10", "starting_structure": "a calculated one from the Alexandria database"}, "ground_state": {"method": "r²SCAN+rVV10", "program": "dft", "energy_above_hull_meV_per_atom": 59, "magnetic_order": "antiferromagnetic", "kind_of_order_is_decided_in_this_method": false}, "notes_on_the_results": {"notes": ["Electrons: 9.17 mₑ along c, 400 along a and 29000 normal to the ac plane, with a harmonic mean of 26.9. Their density-of-states mass, with all bands and valleys, is 13.4 mₑ. At the edge's own wavevector, the next band of its spin lies 0.31 eV higher. Among the states within 0.1 eV of the edge, that vertical distance falls to about 0.22 eV.", "Holes: 2.43 mₑ at 11° from c, 8.12 at 10° from a and 150 normal to the ac plane, with a harmonic mean of 5.53. Their density-of-states mass, with all bands and valleys, is 4.75 mₑ. At the edge's own wavevector, the next band of its spin lies 0.20 eV lower. Among the states within 0.1 eV of the edge, that vertical distance falls to about 0.03 eV.", "The gap of these bands, 0.95 eV, is well under HSE06's, 2.04, so their edges may be other states than the real ones, or have other shapes.", "The magnetic cell is twice as large as the crystal's primitive cell. That folds the bands, so the next band can be the same one, brought from another wavevector.", "The remaining notes are on the crystal's structure and ground state.", "The ground state's moments on plutonium are the spins alone, without the orbital moments that spin–orbit coupling brings. The real moments on plutonium, and their order, may be quite different, or they may vanish.", "The magnetic order is undecided, since the lowest states are too close to rank with confidence."], "on_the_method": {"known_error": "We have no test on magnets or on bands as narrow as its electrons' and holes', whose masses depend strongly on the functional, and whose real carriers often hop as small polarons."}}, "run_times": {"this_property": ["r²SCAN+rVV10 single point with band energies, 5 runs (18 atoms, 72 k-points, spin-polarised): from 2.2 min (bands at 50 k-points) to 10 min (bands at 320 k-points) on 16 vCPUs, summing to 30 min.", "BoltzTraP2, band interpolation and Boltzmann transport (18 atoms, 18 bands, 271 irreducible k-points): 4 s on 4 vCPUs (AMD EPYC).", "Together these used 8.0 vCPU-hours."]}}